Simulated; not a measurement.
{"formula": "GaSb", "space_group": "F-43m", "property": "a dopant's or impurity's charge states, levels and formation energy", "of": {"defect": "interstitial H"}, "series": ["Guests between the atoms in GaSb (F-43m)", "H between the atoms in different crystals"], "results": {"r²SCAN+rVV10": {"method": {"name": "r²SCAN+rVV10 supercell at one k-point, searched from several starting structures in PBEsol, corrected for its size, and set against HSE06's band edges, with the energies of the states that are stable or nearly so from a larger supercell of 128 atoms at four k-points", "program": "VASP 6.6.1 for the supercells and the alignment of the band edges, and our DFT code for the host's permittivities, gap in HSE06 and competing phases, with our own scripts for the search, the relaxations and the size correction", "known_error": "As it's run here, 10 levels of interstitial hydrogen were 0.07 eV from measured ones on average, or 25% of their mean depth, and mostly too deep. The tests of the method as it's run here weren't blind: the calculation, and our rules for which values count, were refined after results on those cases had been seen, though nothing was fitted to them. With earlier builds and no larger supercell, a blind test passed our mark on hydrogen in eight semiconductors, whose depths were 0.07 eV from measured ones on average (17% of the mean depth). Formation energies were checked only for 8 interstitial 3d metals in Si, and were 0.43 eV (16%) from measured ones on average, and mostly too low.", "formation_energies": "They are VASP's, all raised by 0.01 eV, which is our DFT code's difference from it on single points at a charge of −1, each with its own elements. That is because VASP's PAW files here are lighter."}, "values": {"host_band_gap_in_HSE06_eV": 0.88, "stable_charges": [1, -1], "transition_levels": [{"charges": "+1/-1", "above_valence_band_eV": 0.42, "below_conduction_band_eV": 0.46}], "formation_energy_with_fermi_level_at_valence_band_top_eV": {"+1": 1.69, "0": 2.43, "-1": 2.53}, "formation_energy_with_fermi_level_in_mid_gap_eV": 2.09, "growth_for_these_energies": {"favours_the_defect": "most", "chemical_potentials_from_elements_at_0_K_eV": {"H": -0.71}, "in_equilibrium_with": ["H₂ gas at 1000 K and 1 bar"]}}, "bader_charges": {"method": "Bader's partition of r²SCAN+rVV10's density in our DFT code, on VASP's structures and spins, in units of e. They are usually much smaller than formal charges.", "by_the_cell's_charge": {"+1": {"guest": -0.39, "nearest_neighbours": [{"element": "Ga", "count": 1, "mean_charge": 0.45, "in_the_perfect_crystal": 0.37}, {"element": "Sb", "count": 1, "mean_charge": 0.06, "in_the_perfect_crystal": -0.37}]}, "−1": {"guest": -0.44, "nearest_neighbours": [{"element": "Ga", "count": 1, "mean_charge": 0.57, "in_the_perfect_crystal": 0.37}]}}}, "second_code": {"method": "Our DFT code repeated the stable states in r²SCAN+rVV10 as single points on VASP's structures and spins, with its own PAW files and its own energies of the elements. It then searched each for a lower electronic state, with the spin free and the atoms held. The structures, the band edges, any change in a larger supercell and any hydrogen-like estimate are taken from the first calculation, so those aren't checked.", "levels_above_valence_band": {"(+1/−1)": {"VASP_eV": 0.42, "dft_eV": 0.44, "difference_as_percent_of_the_gap": 2.4}}, "formation_energy_from_the_elements_in_mid_gap": {"VASP_eV": 1.37, "dft_eV": 1.38, "difference_as_percent": 1.1}, "search_by_charge": {"+1": "It found no state more than 0.05 eV lower.", "−1": "It found no state more than 0.05 eV lower."}}}, "HSE06": {"method": {"name": "HSE06 supercell at one k-point, with the atoms relaxed from where r²SCAN+rVV10 left them after a search in PBEsol, and corrected for its size, with r²SCAN+rVV10's changes of energy in a larger supercell of 128 atoms at four k-points", "program": "Our DFT code, after the semilocal runs in VASP 6.6.1, with our own scripts for the search, the relaxations and the size correction", "known_error": "As it's run here, 10 levels of interstitial hydrogen were 0.06 eV from measured ones on average, or 23% of their mean depth. The tests of the method as it's run here weren't blind: the calculation, and our rules for which values count, were refined after results on those cases had been seen, though nothing was fitted to them. With an earlier build of VASP, no larger supercell and the atoms held, a blind test passed our mark on hydrogen in eight semiconductors, whose depths were 0.09 eV from measured ones on average (20% of the mean depth)."}, "values": {"host_band_gap_eV": 0.88, "stable_charges": [1, -1], "transition_levels": [{"charges": "+1/-1", "above_valence_band_eV": 0.45, "below_conduction_band_eV": 0.43}]}}, "DD-RSH-CAM": {"method": {"name": "DD-RSH-CAM supercell at one k-point, with the atoms relaxed from where r²SCAN+rVV10 left them after a search in PBEsol, and corrected for its size, with r²SCAN+rVV10's changes of energy in a larger supercell of 128 atoms at four k-points", "program": "Our DFT code, after the semilocal runs in VASP 6.6.1, with our own scripts for the search, the relaxations and the size correction", "known_error": "As it's run here, 10 levels of interstitial hydrogen were 0.18 eV from measured ones on average, or 67% of their mean depth, and mostly too deep. We count that as a miss. The tests of the method as it's run here weren't blind: the calculation, and our rules for which values count, were refined after results on those cases had been seen, though nothing was fitted to them. With an earlier build of VASP, no larger supercell and the atoms held, a blind test passed our mark on hydrogen in eight semiconductors, whose depths were 0.13 eV from measured ones on average (29% of the mean depth)."}, "values": {"host_band_gap_eV": 1.01, "stable_charges": [1, -1], "transition_levels": [{"charges": "+1/-1", "above_valence_band_eV": 0.38, "below_conduction_band_eV": 0.63}]}}}, "agreement": "The functionals r²SCAN+rVV10, HSE06 and DD-RSH-CAM agree that this defect can turn positive (a donor level) or negative (an acceptor level), and that it is stable at a charge of +1 and −1. A level counts here however deep it is, and needn't dope the crystal. The one level that can be compared is (+1/−1): r²SCAN+rVV10, HSE06 and DD-RSH-CAM put it 48%, 51% and 38% of the way up their gaps, and differ by 13% of the gap. These results aren't independent: the hybrids start from r²SCAN+rVV10's structures and spins, or from each other's, and try no other charge, and r²SCAN+rVV10 takes HSE06's band edges.", "formation_energy_from_the_elements_in_mid_gap": {"about": "The guest comes from its element at 0 K, and any atom that it replaces returns to its own, so no compound limits their chemical potentials. The Fermi level is in the middle of HSE06's gap, and each method has its own lowest charge there. The elements have r²SCAN's structures and magnetic orders in each method, but for weak moments and moves worth under 0.05 eV, and any change that r²SCAN found in a larger supercell is added in each. Unless it's noted otherwise, the r²SCAN and rev-vdW-DF2 values are VASP's, shifted by our DFT code's difference from it on single points in r²SCAN. The HSE06 value comes from the same code and supercells as its levels, with no dispersion forces. The rev-vdW-DF2 value comes from single points in VASP on r²SCAN's structures and spins, at each charge within 0.5 eV of the lowest in r²SCAN. HSE06's and rev-vdW-DF2's formation energies haven't been checked against measurements. The charge in mid-gap is −1 in r²SCAN+rVV10, +1 in HSE06, −1 in rev-vdW-DF2.", "r²SCAN+rVV10": {"program": "VASP, shifted towards our DFT code", "charge": -1, "energy_eV": 1.38}, "HSE06": {"program": "our DFT code", "charge": 1, "energy_eV": 1.47, "by_charge_with_fermi_level_at_valence_band_top_eV": {"+1": 1.03, "−1": 1.92}}, "rev-vdW-DF2": {"program": "VASP, shifted towards our DFT code", "charge": -1, "energy_eV": 1.24}, "agreement": {"on_the_sign": "they agree", "spread_eV": 0.23, "spread_as_percent_of_the_mean_size": 17}}, "explaining_quantities": {"about": "These are for the first supercell, and the charges that came out stable, except those whose energy is only an estimate. Each functional relaxes from the last one's structure, and stops once it's predicted to gain under 8 meV more (16 in r²SCAN, after its first step), so distances may be a few hundredths of an Å off its own minimum, or still the last one's. One k-point can split bonds that should be equal, by as much as 6% for a soft centre in a narrow gap, and so a splitting of that size doesn't show a real distortion. A guest's move off its site may be false too. Orbitals are Kohn–Sham ones at the supercell's one k-point, which misses the band edges, and count from that functional's own valence-band top with no correction for the cell's charge, so they aren't transition levels. The nearest atoms needn't all be bonded.", "host_band_edges_on_r²SCAN+rVV10's_structure_with_the_mean_potentials_aligned": {"r²SCAN+rVV10": {"valence_band_top_eV": 0.0, "conduction_band_bottom_eV": 0.5}, "HSE06": {"valence_band_top_eV": -0.2, "conduction_band_bottom_eV": 0.67}}, "host_static_permittivity_in_r²SCAN_principal_values": [16.3, 16.3, 16.3], "r²SCAN+rVV10": {"moments_and_shares": "within VASP's atomic spheres", "by_charge": {"+1": {"nearest_atoms_Å": {"Sb": [1.74, 3.21], "Ga": [1.76, 3.36]}, "largest_move_of_a_host_atom_Å": 0.45, "the_cell's_moment_μB": 0, "highest_filled_orbital": {"eV": -0.23, "percent_on_the_guest": 0}, "lowest_empty_orbital": {"eV": 0.84, "percent_on_the_guest": 3}}, "-1": {"nearest_atoms_Å": {"Ga": [1.63, 2.67, 2.68, 2.81]}, "largest_move_of_a_host_atom_Å": 0.98, "the_cell's_moment_μB": 0, "highest_filled_orbital": {"eV": -0.13, "percent_on_the_guest": 0}, "lowest_empty_orbital": {"eV": 1.21, "percent_on_the_guest": 0}}}}, "HSE06": {"moments_and_shares": "Hirshfeld's and Voronoi's, in our DFT code", "by_charge": {"+1": {"nearest_atoms_Å": {"Sb": [1.75, 3.22], "Ga": [1.8, 3.35]}, "largest_move_of_a_host_atom_Å": 0.47, "the_cell's_moment_μB": 0, "highest_filled_orbital": {"eV": -0.29, "percent_on_the_guest": 0}, "lowest_empty_orbital": {"eV": 1.27, "percent_on_the_guest": 12}}, "-1": {"no_atom_moved_in_this_functional": true, "nearest_atoms_Å": {"Ga": [1.63, 2.67, 2.68, 2.81]}, "largest_move_of_a_host_atom_Å": 0.98, "the_cell's_moment_μB": 0, "highest_filled_orbital": {"eV": -0.19, "percent_on_the_guest": 0}, "lowest_empty_orbital": {"eV": 1.62, "percent_on_the_guest": 1}}}}, "DD-RSH-CAM": {"moments_and_shares": "Hirshfeld's and Voronoi's, in our DFT code", "by_charge": {"+1": {"nearest_atoms_Å": {"Sb": [1.78, 3.21], "Ga": [1.8, 3.35]}, "largest_move_of_a_host_atom_Å": 0.47, "the_cell's_moment_μB": 0, "highest_filled_orbital": {"eV": -0.26, "percent_on_the_guest": 0}, "lowest_empty_orbital": {"eV": 1.21, "percent_on_the_guest": 12}}, "-1": {"nearest_atoms_Å": {"Ga": [1.65, 2.65, 2.66, 2.79]}, "largest_move_of_a_host_atom_Å": 1.0, "the_cell's_moment_μB": 0, "highest_filled_orbital": {"eV": -0.17, "percent_on_the_guest": 0}, "lowest_empty_orbital": {"eV": 1.61, "percent_on_the_guest": 1}}}}}, "structure": {"host": {"relaxed_in": "r²SCAN+rVV10", "relaxed_by": "our DFT code", "cell": {"a": 6.105}, "sites": [["Ga", "4a", 0, 0, 0], ["Sb", "4c", 0.25, 0.25, 0.25]], "starting_structure": "a calculated one from the Materials Project"}, "defect_in_r²SCAN+rVV10": {"supercell_vectors_Å": [[9.157, 0.0, -9.157], [0.0, 9.157, -9.157], [9.157, 9.157, 0.0]], "the_16_nearest_atoms_from_the_guest_by_charge_Å": {"+1": [["Sb", 0.74, -1.11, -1.11], ["Ga", -1.23, 0.93, 0.86], ["Sb", 0.57, 2.25, 2.21], ["Ga", 2.12, 0.66, -2.52], ["Ga", 2.14, -2.51, 0.66], ["Sb", -2.55, -0.91, 2.15], ["Sb", -2.56, 2.19, -0.99], ["Ga", -1.11, -2.44, -2.47], ["Sb", 3.58, -0.87, 2.13], ["Ga", 2.06, 0.62, 3.68], ["Sb", 3.56, 2.16, -0.9], ["Ga", 2.06, 3.72, 0.6], ["Ga", -0.97, -2.41, 3.66], ["Sb", 0.52, -3.96, 2.13], ["Sb", 0.51, 2.15, -3.99], ["Ga", -0.98, 3.71, -2.47]], "-1": [["Ga", 0.91, 0.99, 0.92], ["Ga", 1.5, -1.51, -1.61], ["Ga", -1.62, -1.51, 1.51], ["Ga", -1.62, 1.64, -1.62], ["Sb", -0.04, -2.98, -0.03], ["Sb", -3.08, 0.08, -0.04], ["Sb", -0.04, 0.08, -3.08], ["Sb", 3.09, -0.01, -0.12], ["Sb", -0.13, -0.02, 3.09], ["Sb", -0.09, 3.18, -0.09], ["Sb", 2.74, 2.88, 2.74], ["Ga", 1.47, -4.54, 1.47], ["Ga", -1.56, -4.51, -1.56], ["Ga", 1.48, -1.49, 4.56], ["Ga", 4.56, -1.49, 1.48], ["Ga", -1.56, -1.44, -4.62]]}}}, "notes": {"on all the methods": ["Charges from +1 to −1 were calculated, in a supercell of 54 atoms whose images lie 12.9 Å apart. There, at one mean-value k-point, away from Γ, VASP relaxed 52 defect structures with PBEsol, and then, with r²SCAN+rVV10, the best at each charge that the defect held. A relaxation stops, often at its first step in the second functional, once it is predicted to gain under 4 meV more in the first or 8 meV in the second (16 after its first step), and that gain is counted. One that runs out of steps may have up to 50 meV left. The size correction (after Kumagai and Oba) uses a static permittivity of 16.3. Across a direct gap of only 0.53 eV that permittivity may be too large, and so the correction too small. Of the structures in PBEsol, 36 began from random places, at charges of +1, 0 and −1, and five of these came to no usable end. Where PBEsol left other forms near the best there, the lowest few were relaxed in r²SCAN+rVV10 too. Last, four in PBEsol began from the best structure of a nearby charge. That stage found no clearly lower state that is counted. Since the first supercell's size can decide between close structures, three more of them, at a charge of +1, were relaxed in r²SCAN+rVV10 in a larger one too. No clearly lower state came of that.", "Only the nearest neighbours are listed, so longer bonds may be left out.", "Every value leaves out spin–orbit coupling, which in r²SCAN+rVV10 narrows the host's gap by 0.22 eV (42%).", "The host was relaxed with its symmetry kept. On a coarser k-mesh that both codes took, VASP's gap with the supercell's PAW files differs from our DFT code's in HSE06 by +0.007 eV (+0.8%), and in DD-RSH-CAM by +0.060 eV (+5.9%). The conduction-band bottom is set by our DFT code's gap, so depths below it from VASP's cells would change by as much against VASP's own.", "DD-RSH-CAM's share of exact exchange comes from the electronic permittivity in r²SCAN, and wasn't made self-consistent. Fitted to the screening in the random-phase approximation on r²SCAN's bands, its inverse range is 1.16 Å⁻¹.", "The search can still miss a lower structure. In 91 settled defects of a random sample, twelve further random starting structures at each charge that they held lowered the least energy at some Fermi level by over 0.1 eV in 11, in r²SCAN's first supercell. The median of those falls was 0.4 eV (17% of the gap), and the largest 1.9 eV. Counting unstable charges too, 27 of 424 states fell by over 0.1 eV. This record's values include no such further random structures.", "To scale any error here, 0.1 eV is 11% of this crystal's gap in HSE06. The tests and other runs of ours that the methods' notes cite mostly used earlier builds of the programs."], "on r²SCAN+rVV10": ["Aligned by the mean electrostatic potential, HSE06's valence-band top lies 0.20 eV below r²SCAN+rVV10's, and its conduction-band bottom 0.18 eV above r²SCAN+rVV10's, whose gap is 0.50 eV with the supercell's settings. Unless it is said below, a deep level stays put while those edges move, so its depth changes by that edge's shift.", "With r²SCAN+rVV10, VASP also relaxed the states that are stable or nearly so in a larger supercell, of 128 atoms whose images lie 17.3 Å apart, and corrected them likewise. That changed their energies by +0.08 eV at +1, +0.07 eV at 0 and +0.05 eV at −1. In that cell they and the perfect crystal were last relaxed with four k-points in place of one, which by itself changed their energies by up to 0.06 eV. The results include those changes, while the structures are the first cell's. Any other charge takes the change of the nearest one that was repeated. Counting from the valence-band top, the first cell alone gave (+1/−1) at 0.44 eV.", "The level (+1/−1) takes more than one electron at once (negative U), and there the charge 0 lies 0.32 eV higher.", "At a charge of +1, it has 1 Sb at 1.74 Å and 1 Ga at 1.76 Å. At a charge of −1, it has 1 Ga at 1.63 Å, and one Ga atom has moved 1.0 Å towards it.", "H₂ is taken as no richer than at 1000 K and 1 bar, and all else is at 0 K.", "The chemical potentials rest on energies at 0 K in r²SCAN+rVV10, by our DFT code, of the elements, the host and any competing phases, each relaxed within its symmetry and searched for lower magnetic states in small cells. Those phases were picked from lists of known and predicted crystals by earlier calculations and learned potentials' estimates, so one may have been missed. Unmeasured cells that seem to be only the host with a little of the guest weren't counted."], "on HSE06": ["Our DFT code then relaxed the perfect cell and three of the defect's structures in HSE06, on the same lattice but without dispersion forces. The perfect cell's atoms hardly moved. The valence-band top is the perfect cell's highest level, moved by HSE06's step from its k-point to the true top, and the gap of 0.9 eV is HSE06's by our DFT code.", "At each structure's end our DFT code searched for a lower electronic state, with the net spin free. The atoms were held in that search, so it can miss a state that is lower only once they have moved. For the states that count it found none more than 0.03 eV lower.", "With r²SCAN+rVV10, VASP also relaxed the states that are stable or nearly so in a larger supercell, of 128 atoms whose images lie 17.3 Å apart, and corrected them likewise. That changed their energies by +0.08 eV at +1, +0.07 eV at 0 and +0.05 eV at −1. In that cell they and the perfect crystal were last relaxed with four k-points in place of one, which by itself changed their energies by up to 0.06 eV. HSE06 wasn't run in that cell, and its energies at those charges are given the same changes. Any other charge takes the change of the nearest one that was repeated.", "As the Fermi level rises through the gap, the defect's charge goes from +1 to −1. (+1/−1) lies 0.45 eV above the valence-band top and 0.43 eV below the conduction-band bottom. It takes more than one electron at once (negative U), and there the charge 0 lies 0.37 eV higher.", "Counting from the valence-band top, the study from r²SCAN+rVV10's energies, in the same gap, has (+1/−1) at 0.42 eV.", "At a charge of +1, it has 1 Sb at 1.75 Å and 1 Ga at 1.80 Å. At a charge of −1, it has 1 Ga at 1.63 Å, and one Ga atom has moved 1.0 Å towards it.", "The defect's own relaxation in HSE06 gained 0.01 eV at +1, 0.01 eV at 0 and 0.00 eV at −1.", "From H₂ gas at 1000 K and 1 bar, whatever else that would form, H⁺ costs 1.74 eV with the Fermi level at the valence-band top."], "on DD-RSH-CAM": ["Our DFT code then relaxed the perfect cell and three of the defect's structures in DD-RSH-CAM, on the same lattice but without dispersion forces. The perfect cell's atoms hardly moved. The valence-band top is the perfect cell's highest level, moved by DD-RSH-CAM's step from its k-point to the true top, and the gap of 1.0 eV is DD-RSH-CAM's by our DFT code. DD-RSH-CAM's share of exact exchange falls from 100% at short range to 7% at long range, which is the inverse of the crystal's electronic permittivity, and is half way between at 0.4 Å.", "At each structure's end our DFT code searched for a lower electronic state, with the net spin free. The atoms were held in that search, so it can miss a state that is lower only once they have moved. For the states that count it found none more than 0.03 eV lower.", "With r²SCAN+rVV10, VASP also relaxed the states that are stable or nearly so in a larger supercell, of 128 atoms whose images lie 17.3 Å apart, and corrected them likewise. That changed their energies by +0.08 eV at +1, +0.07 eV at 0 and +0.05 eV at −1. In that cell they and the perfect crystal were last relaxed with four k-points in place of one, which by itself changed their energies by up to 0.06 eV. DD-RSH-CAM wasn't run in that cell, and its energies at those charges are given the same changes. Any other charge takes the change of the nearest one that was repeated.", "As the Fermi level rises through the gap, the defect's charge goes from +1 to −1. (+1/−1) lies 0.38 eV above the valence-band top and 0.63 eV below the conduction-band bottom. It takes more than one electron at once (negative U), and there the charge 0 lies 0.36 eV higher by a hydrogen-like estimate.", "Counting from the valence-band top, the study from r²SCAN+rVV10's energies, in HSE06's gap of 0.9 eV, has (+1/−1) at 0.42 eV. That puts (+1/−1) 0.46 eV below HSE06's conduction-band bottom.", "At a charge of +1, it has 1 Sb at 1.78 Å and 1 Ga at 1.80 Å. At a charge of −1, it has 1 Ga at 1.65 Å, and one Ga atom has moved 1.0 Å towards it.", "The defect's own relaxation in DD-RSH-CAM gained 0.01 eV at +1, 0.01 eV at 0 and 0.01 eV at −1.", "From H₂ gas at 1000 K and 1 bar, whatever else that would form, H⁺ costs 1.81 eV with the Fermi level at the valence-band top."]}, "run_times": ["HSE06 single point, with a search for lower states, in our DFT code (54 atoms): 432 s on 8 vCPUs (AMD EPYC).", "HSE06 relaxation, with a search for lower states, in our DFT code, 4 runs (54 to 55 atoms): 311 to 1,900 s each on 8 vCPUs (AMD EPYC, Intel Xeon).", "HSE06 band edges of the host in our DFT code (2 atoms): 21 s on 16 vCPUs (AMD EPYC).", "DD-RSH-CAM single point, with a search for lower states, in our DFT code (54 atoms): 1,035 s on 8 vCPUs (Intel Xeon).", "DD-RSH-CAM relaxation, with a search for lower states, in our DFT code, 4 runs (54 to 55 atoms): 381 to 1,066 s each on 8 vCPUs (AMD EPYC).", "DD-RSH-CAM band edges of the host in our DFT code (2 atoms): 24 s on 16 vCPUs (AMD EPYC).", "HSE06 single point of a reference in our DFT code (2 atoms): 5 s on 8 vCPUs (AMD EPYC).", "DD-RSH-CAM single point of a reference in our DFT code (2 atoms): 8 s on 8 vCPUs (AMD EPYC).", "r²SCAN+rVV10 single point, with a search for lower states, in our DFT code, 3 runs (54 to 55 atoms): 50 to 72 s each on 8 vCPUs (AMD EPYC).", "r²SCAN+rVV10 single point of a reference in our DFT code (2 atoms): 4 s on 8 vCPUs (AMD EPYC)."]}